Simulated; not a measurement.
{"formula": "LiCa2Al", "space_group": "Fm-3m", "property": "Bader charges", "method": {"name": "r²SCAN, with Bader's analysis of the density", "program": "our DFT code", "known_error": "In our tests on over 100 crystals, our DFT code's and VASP's mean charges of an element differed by 0.01 e in the median, and by about 0.3 e at most, in perchlorates, where our DFT code's match a calculation with all the electrons."}, "notes": ["A Bader charge is not an oxidation state: in a salt it's usually smaller, and in an alloy it also counts how the atoms share the space.", "Our own script averages the atoms' charges, and gives any maximum of the density on a bond between two like atoms of a non-metal or metalloid to those atoms.", "Electrons between the atoms, as in an electride, count as an atom's unless the density has a maximum there."], "values": {"mean_charges_e": {"Li": 0.83, "Ca": 1.24, "Al": -3.31}, "mean_basin_volumes_Å3": {"Li": 4.8, "Ca": 17.7, "Al": 70.4}}, "structure": {"cell": {"a": 7.618}, "sites": [["Li", "4a", 0, 0, 0], ["Ca", "8c", 0.25, 0.25, 0.25], ["Al", "4b", 0.5, 0.5, 0.5]], "relaxed_in": "r²SCAN", "starting_structure": "a calculated one from the Open Quantum Materials Database"}, "ground_state": {"method": "r²SCAN", "program": "our DFT code", "energy_above_hull_meV_per_atom": 0, "magnetic_order": "none"}, "run_times": {"this_property": ["Our DFT code, r²SCAN single point with Bader charges (4 atoms, 2,000 k-points): 6 s on 4 vCPUs (Intel Xeon)."]}}